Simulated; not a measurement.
{"layers_of": "I", "formula": "I", "series": "Only the coverage changes.", "face": "Ti₅Si₃(0001)", "about": "Part of a network of reactions for the thermal atomic layer deposition of Ti5Si3 on itself. The slab was cut from the crystal at rev-vdW-DF2's lattice (a = 7.444, c = 5.105 Å), and is 7.7 Å thick, with its lowest 53% of atoms held and Si and Ti outermost. In rev-vdW-DF2 it had the lowest surface energy of 13 endings of 3 low-index faces that aren't polar, each in its smallest cell, at chemical potentials midway between those of the film's equilibria with its two neighbouring solids. It's a magnet in rev-vdW-DF2, with up to 0.3 μB on an atom, and the learned potentials that proposed its structures take no spin. In rev-vdW-DF2's tests of this slab with Cl, CO and an adatom, a finer k-mesh than the energies' moved an energy of adsorption by up to 0.005 eV (0.2%), and more held layers by 0.08 eV (3.8%), where the percentages are of those energies' mean size. The moments lie in the slab's held underside, and the calculated crystal has none. They vary by a few μB a cell with the method and the k-mesh, at little cost in energy. r²SCAN+rVV10 would make the clean slab a stronger magnet, and 10 meV an atom lower than without spin, but that state isn't used.", "method": "Plane-wave PAW DFT in our DFT code. rev-vdW-DF2 made the structures and vibrations, from starts that learned potentials proposed, and r²SCAN+rVV10, optB88-vdW and RPBE are single points on those structures. optB88-vdW is close kin to rev-vdW-DF2, so their agreement shows little. RPBE has no dispersion, so it binds large fragments too weakly, to the slab and to each other. A star marks what is adsorbed. Energies are electronic, with no zero-point energy unless they say so. PET-MAD ran with D3 dispersion. The slab is Ti54Si36, with its lowest 48 atoms held, in a cell of 1.44 nm² by 25 Å, with a dipole correction. Its k-mesh is 2×2 shifted for structures and 3×3 shifted for energies, which are extrapolated from a Gaussian smearing of 0.2 eV. Each energy had a search for lower electronic states. rev-vdW-DF2's also tested for a magnet, and the other methods have spin only where it found one. Each layer is the lowest that was found with every copy whole and touching the slab, and with no atom of the slab over about 1.8 Å from its site. It has to repeat with the cell, so an order that doesn't fit is missed. Copies may not come within bonding distance, of about 1.25 single bonds, except by metal, Si or B atoms, or as bare P. Nothing here tests a layer against breaking up, or against a compound of the film.", "known_errors": ["Against 9 binding energies of H, O and small molecules on Ru, Rh and Ir, derived from measurements, the mean absolute error was 0.33 eV (29% of the mean size) in rev-vdW-DF2, 0.49 (43%) in r²SCAN+rVV10, 0.33 (29%) in optB88-vdW and 0.29 (25%) in RPBE. In rev-vdW-DF2, all of them were too strong. RPBE's error is mostly that of NH₃ and two alkanes, which it binds too weakly or not at all. In rev-vdW-DF2, 7 differences between them of over 0.2 eV (0.61 on average) were 25% off, and 100% had the right sign. So rev-vdW-DF2 missed our pass mark (0.2 eV and 25%, with differences under 50% off and 85% right in sign). Trends between faces are barely tested. No measured case had a halogen, a precursor or a large ligand, or was on Mo or a compound.", "Against the 7 densest layers seen in vacuum on Ru and Rh, the mean absolute error was 0.10 of a layer (17% of the mean size) in rev-vdW-DF2, 0.14 (23%) in r²SCAN+rVV10, 0.10 (17%) in optB88-vdW and 0.08 (14%) in RPBE. Ours end where one more molecule binds by under 30 kT, partly at assumed temperatures, and Cl's and Br's were 56% and 31% too dense in rev-vdW-DF2, though slow sticking may limit the measured ones. Against 2 measured falls of binding with coverage on Ru, the mean absolute error was 0.18 eV (41% of the mean size) in rev-vdW-DF2, 0.15 (34%) in r²SCAN+rVV10, 0.18 (40%) in optB88-vdW and 0.07 (16%) in RPBE. So rev-vdW-DF2 met our pass mark (20% in the layers, and 0.2 eV and 50% in the falls). No measured case was of a large ligand, or on Mo or a compound.", "For 42 random fragments and faces, a search twice as long from another seed differed by 0.010 eV a copy on average over 216 counts (4% of their mean change with coverage), and 0.24 at worst, where no atom of the slab had moved by over 0.8 Å. Where one had, it was 0.037 eV a copy on average over 69 counts (11% of their mean change with coverage), and 0.23 at worst.", "In 54 random cases with no spin in the narrower cells, VASP's r²SCAN+rVV10 gave the changes in a copy's mean energy with coverage within 0.011 eV of this program's on average (2.4% of their mean size), and 0.05 eV at worst."], "search": "At each count the learned potential PET-MAD began 64 to 80 relaxations, of ordered and random arrangements and of changes to the lowest. Another learned potential also ranked the lowest, with short anneals. DFT relaxed up to 4 of each count, and a lower one may exist.", "reaction": "½ I2(g) → I*", "how_to_read": "A further copy's energy is the mean for those added since the row before. Structures have z from the clean slab's highest atom. Only the last listed copy vibrates, with everything else still, and it needn't be a typical one.", "clean_face_in_rev-vdW-DF2": {"sides_Å": [[12.89, 0.0], [-6.45, 11.17]], "repeats_of_its_smallest_cell": 3, "work_function_eV": 4.54, "highest_atoms_Å": "Ti 4.30 7.44 -1.13; Ti 4.30 0.00 -1.13; Ti -2.15 3.72 -1.13; Ti 2.15 3.72 -1.13; Ti -4.30 7.44 -1.14; Ti 8.60 0.00 -1.13; Ti 0.00 5.57 -0.20; Ti 6.45 9.29 -0.20; Ti 6.45 1.84 -0.20; Ti 4.82 4.66 -0.20; Ti -1.62 8.38 -0.20; Ti 11.27 0.94 -0.21; Ti 1.63 8.38 -0.20; Ti 1.63 0.94 -0.20; Ti 8.08 4.66 -0.20; Si 0.00 2.87 0.00; Si 6.45 6.60 0.00; Si 0.00 10.32 0.00; Si 2.49 6.01 0.00; Si -3.96 9.73 0.00; Si 8.94 2.28 0.00; Si 3.96 9.73 0.00; Si 3.96 2.28 0.00; Si -2.49 6.01 0.00"}, "layers": [{"copies": 1, "per_nm²": 0.7, "each_further_copy_eV": {"rev-vdW-DF2": -2.96, "r²SCAN+rVV10": -3.14, "optB88-vdW": -2.93, "RPBE": -2.4, "range": "0.74 eV, 26% of their mean size (0.21 eV without RPBE)", "signs": "agree"}, "in_rev-vdW-DF2": {"copies_by_their_bonds": {"I to 3 Ti": 1}, "bonds_to_the_slab_Å": {"I–Ti": "2.86"}, "mean_bader_charge_e": -0.59, "work_function_eV": 4.49, "moment_of_the_cell_μB": {"clean": 2.07, "with_it": 3.35}, "largest_move_of_a_slab_atom_Å": 0.14, "the_last_copy's_wavenumbers_cm-1": "76 76 110", "structure_Å": "I 0.00 7.44 2.01"}}, {"copies": 2, "per_nm²": 1.4, "each_further_copy_eV": {"rev-vdW-DF2": -2.97, "r²SCAN+rVV10": -3.17, "optB88-vdW": -2.95, "RPBE": -2.39, "range": "0.78 eV, 27% of their mean size (0.22 eV without RPBE)", "signs": "agree"}, "mean_of_all_copies_eV": {"rev-vdW-DF2": -2.97, "r²SCAN+rVV10": -3.16, "optB88-vdW": -2.94, "RPBE": -2.39}, "in_rev-vdW-DF2": {"copies_by_their_bonds": {"I to 3 Ti": 2}, "bonds_to_the_slab_Å": {"I–Ti": "2.86"}, "to_the_nearest_other_copy_Å": "7.44", "mean_bader_charge_e": -0.59, "work_function_eV": 4.46, "moment_of_the_cell_μB": {"clean": 2.07, "with_it": 2.11}, "largest_move_of_a_slab_atom_Å": 0.14, "the_last_copy's_wavenumbers_cm-1": "75 75 111", "structure_Å": "I 0.00 7.44 2.01; I 6.45 3.72 2.04"}}, {"copies": 3, "per_nm²": 2.1, "each_further_copy_eV": {"rev-vdW-DF2": -2.97, "r²SCAN+rVV10": -3.15, "optB88-vdW": -2.94, "RPBE": -2.38, "range": "0.77 eV, 27% of their mean size (0.21 eV without RPBE)", "signs": "agree"}, "mean_of_all_copies_eV": {"rev-vdW-DF2": -2.97, "r²SCAN+rVV10": -3.16, "optB88-vdW": -2.94, "RPBE": -2.39}, "in_rev-vdW-DF2": {"copies_by_their_bonds": {"I to 3 Ti": 3}, "bonds_to_the_slab_Å": {"I–Ti": "2.86 to 2.87"}, "to_the_nearest_other_copy_Å": "7.44", "mean_bader_charge_e": -0.58, "work_function_eV": 4.44, "moment_of_the_cell_μB": {"clean": 2.07, "with_it": 1.3}, "largest_move_of_a_slab_atom_Å": 0.11, "the_last_copy's_wavenumbers_cm-1": "76 76 111", "structure_Å": "I 6.45 11.17 2.04; I 6.45 3.72 2.04; I 0.00 7.44 2.04"}}, {"copies": 5, "per_nm²": 3.5, "each_further_copy_eV": {"rev-vdW-DF2": -1.24, "r²SCAN+rVV10": -1.3, "optB88-vdW": -1.28, "RPBE": -0.76, "range": "0.54 eV, 47% of their mean size (0.06 eV without RPBE)", "signs": "agree"}, "mean_of_all_copies_eV": {"rev-vdW-DF2": -2.27, "r²SCAN+rVV10": -2.41, "optB88-vdW": -2.28, "RPBE": -1.73}, "in_rev-vdW-DF2": {"copies_by_their_bonds": {"I to 3 Ti": 3, "I to 1 Ti": 2}, "bonds_to_the_slab_Å": {"I–Ti": "2.70 to 3.04"}, "to_the_nearest_other_copy_Å": "3.64 to 4.31", "mean_bader_charge_e": -0.5, "work_function_eV": 4.93, "moment_of_the_cell_μB": {"clean": 2.07, "with_it": 1.18}, "largest_move_of_a_slab_atom_Å": 0.49, "the_last_copy_is_bonded": "I to 3 Ti", "the_last_copy's_wavenumbers_cm-1": "72 81 124", "structure_Å": "I 6.44 3.72 2.02; I 2.68 8.99 2.74; I -3.69 12.76 2.69; I -0.42 7.21 2.05; I 6.08 10.96 2.03"}}, {"copies": 6, "per_nm²": 4.2, "each_further_copy_eV": {"rev-vdW-DF2": -1.24, "r²SCAN+rVV10": -1.31, "optB88-vdW": -1.3, "RPBE": -0.73, "range": "0.58 eV, 51% of their mean size (0.07 eV without RPBE)", "signs": "agree"}, "mean_of_all_copies_eV": {"rev-vdW-DF2": -2.1, "r²SCAN+rVV10": -2.23, "optB88-vdW": -2.11, "RPBE": -1.57}, "in_rev-vdW-DF2": {"copies_by_their_bonds": {"I to 3 Ti": 3, "I to 1 Ti": 3}, "bonds_to_the_slab_Å": {"I–Ti": "2.69 to 3.05"}, "to_the_nearest_other_copy_Å": "3.64", "mean_bader_charge_e": -0.47, "work_function_eV": 5.11, "moment_of_the_cell_μB": {"clean": 2.07, "with_it": 1.19}, "largest_move_of_a_slab_atom_Å": 0.49, "the_last_copy_is_bonded": "I to 1 Ti", "the_last_copy's_wavenumbers_cm-1": "25 65 115", "structure_Å": "I -0.43 -0.25 2.03; I 6.01 3.47 2.03; I -0.43 7.19 2.03; I 2.65 8.97 2.75; I 2.65 1.53 2.75; I -3.79 5.25 2.75"}}, {"copies": 8, "per_nm²": 5.6, "each_further_copy_eV": {"rev-vdW-DF2": -0.96, "r²SCAN+rVV10": -0.97, "optB88-vdW": -0.99, "RPBE": -0.33, "range": "0.66 eV, 81% of their mean size (0.03 eV without RPBE)", "signs": "agree"}, "mean_of_all_copies_eV": {"rev-vdW-DF2": -1.82, "r²SCAN+rVV10": -1.91, "optB88-vdW": -1.83, "RPBE": -1.26}, "in_rev-vdW-DF2": {"copies_by_their_bonds": {"I to 3 Ti": 3, "I to 1 Ti": 3, "I to 1 Si and 1 Ti": 2}, "bonds_to_the_slab_Å": {"I–Si": "2.96 to 3.04", "I–Ti": "2.67 to 3.02"}, "to_the_nearest_other_copy_Å": "3.58 to 3.65", "mean_bader_charge_e": -0.44, "work_function_eV": 5.28, "moment_of_the_cell_μB": {"clean": 2.07, "with_it": 1.2}, "largest_move_of_a_slab_atom_Å": 0.53, "the_last_copy_is_bonded": "I to 1 Ti", "the_last_copy's_wavenumbers_cm-1": "35 61 108", "structure_Å": "I 6.02 11.39 2.04; I -0.37 7.83 2.06; I -0.12 4.32 2.69; I 6.83 0.62 2.72; I 3.13 8.64 2.55; I 2.85 1.54 2.57; I 6.41 4.18 2.03; I -5.61 8.02 2.68"}}, {"copies": 9, "per_nm²": 6.3, "each_further_copy_eV": {"rev-vdW-DF2": -1.22, "r²SCAN+rVV10": -1.3, "optB88-vdW": -1.47, "RPBE": -0.7, "range": "0.77 eV, 66% of their mean size (0.25 eV without RPBE)", "signs": "agree"}, "mean_of_all_copies_eV": {"rev-vdW-DF2": -1.75, "r²SCAN+rVV10": -1.85, "optB88-vdW": -1.79, "RPBE": -1.2}, "in_rev-vdW-DF2": {"copies_by_their_bonds": {"I to 1 Ti": 9}, "bonds_to_the_slab_Å": {"I–Ti": "2.59"}, "to_the_nearest_other_copy_Å": "4.14", "mean_bader_charge_e": -0.38, "work_function_eV": 5.58, "moment_of_the_cell_μB": {"clean": 2.07, "with_it": 1.21}, "largest_move_of_a_slab_atom_Å": 0.28, "the_last_copy's_wavenumbers_cm-1": "40 47 134", "structure_Å": "I 6.45 1.33 2.62; I 6.45 8.78 2.62; I 0.00 5.06 2.62; I -2.07 8.64 2.61; I 4.38 4.91 2.61; I 10.83 1.19 2.61; I 2.07 8.64 2.62; I 8.51 4.92 2.62; I 2.07 1.20 2.62"}}, {"copies": 10, "per_nm²": 6.9, "each_further_copy_eV": {"rev-vdW-DF2": -0.17, "r²SCAN+rVV10": -0.08, "optB88-vdW": 0.1, "RPBE": 0.88, "range": "1.05 eV, 341% of their mean size (0.27 eV without RPBE)", "signs": "differ"}, "mean_of_all_copies_eV": {"rev-vdW-DF2": -1.59, "r²SCAN+rVV10": -1.67, "optB88-vdW": -1.6, "RPBE": -0.99}, "in_rev-vdW-DF2": {"copies_by_their_bonds": {"I to 1 Ti": 5, "I to 1 Si and 1 Ti": 2, "I to 3 Ti": 2, "I to 1 Si and 3 Ti": 1}, "bonds_to_the_slab_Å": {"I–Si": "2.65 to 3.12", "I–Ti": "2.60 to 3.24"}, "to_the_nearest_other_copy_Å": "3.36 to 3.84", "mean_bader_charge_e": -0.39, "work_function_eV": 5.25, "moment_of_the_cell_μB": {"clean": 2.07, "with_it": 1.18}, "largest_move_of_a_slab_atom_Å": 0.43, "the_last_copy_is_bonded": "I to 1 Ti", "the_last_copy's_wavenumbers_cm-1": "45 59 125", "structure_Å": "I 2.65 8.91 2.69; I -2.72 9.13 2.61; I 1.91 1.16 2.58; I 10.86 1.16 2.60; I 6.22 4.18 2.06; I 9.58 4.93 2.59; I 2.52 4.59 1.81; I -0.13 7.07 1.99; I 6.50 0.78 2.67; I 6.40 8.71 2.59"}}, {"copies": 11, "per_nm²": 7.6, "each_further_copy_eV": {"rev-vdW-DF2": -0.55, "r²SCAN+rVV10": -0.69, "optB88-vdW": -0.24, "RPBE": 0.62, "range": "1.31 eV, 250% of their mean size (0.45 eV without RPBE)", "signs": "differ, but only by RPBE's"}, "mean_of_all_copies_eV": {"rev-vdW-DF2": -1.5, "r²SCAN+rVV10": -1.58, "optB88-vdW": -1.48, "RPBE": -0.84}, "in_rev-vdW-DF2": {"copies_by_their_bonds": {"I to 1 Si and 3 Ti": 5, "I to 1 Ti": 3, "I to 3 Ti": 3}, "bonds_to_the_slab_Å": {"I–Si": "2.61 to 2.71", "I–Ti": "2.73 to 3.17"}, "to_the_nearest_other_copy_Å": "3.42 to 3.73", "mean_bader_charge_e": -0.43, "work_function_eV": 4.71, "moment_of_the_cell_μB": {"clean": 2.07, "with_it": 1.21}, "largest_move_of_a_slab_atom_Å": 0.63, "the_last_copy_is_bonded": "I to 3 Ti", "the_last_copy's_wavenumbers_cm-1": "81 112 120", "structure_Å": "I -3.09 8.47 2.82; I 4.00 5.17 2.84; I 1.17 10.87 1.83; I 3.99 12.61 2.84; I 6.92 3.51 2.06; I 10.44 4.71 1.77; I 4.07 8.45 1.87; I 4.09 0.88 1.89; I 1.17 3.45 1.89; I -6.01 10.85 2.04; I 0.29 7.28 2.12"}}, {"copies": 13, "per_nm²": 9.0, "each_further_copy_eV": {"rev-vdW-DF2": 0.28, "r²SCAN+rVV10": 0.41, "optB88-vdW": 0.34, "RPBE": 1.09, "range": "0.81 eV, 153% of their mean size (0.13 eV without RPBE)", "signs": "agree"}, "mean_of_all_copies_eV": {"rev-vdW-DF2": -1.22, "r²SCAN+rVV10": -1.27, "optB88-vdW": -1.2, "RPBE": -0.55}, "in_rev-vdW-DF2": {"copies_by_their_bonds": {"I to 1 Ti": 4, "I to 1 Si and 3 Ti": 4, "I to 1 Si and 2 Ti": 2, "I to 2 Ti": 1, "I to 3 Ti": 1, "I to 1 Si and 1 Ti": 1}, "bonds_to_the_slab_Å": {"I–Si": "2.60 to 2.85", "I–Ti": "2.59 to 3.23"}, "to_the_nearest_other_copy_Å": "3.39 to 3.58", "mean_bader_charge_e": -0.39, "work_function_eV": 4.9, "moment_of_the_cell_μB": {"clean": 2.07, "with_it": 1.21}, "largest_move_of_a_slab_atom_Å": 0.64, "the_last_copy_is_bonded": "I to 1 Si and 1 Ti", "the_last_copy's_wavenumbers_cm-1": "81 89 101", "structure_Å": "I -1.02 4.43 2.77; I 5.04 2.61 2.23; I -3.68 6.93 1.74; I 7.61 -0.07 1.75; I 1.61 1.71 3.06; I 2.35 4.81 1.89; I 6.82 9.69 2.22; I 3.18 8.45 2.74; I -2.53 10.39 1.90; I -0.11 7.66 2.05; I 8.38 3.39 2.25; I 10.83 0.95 2.59; I 5.82 6.05 2.44"}}], "denser_layers": "With 14 copies PET-MAD's relaxations left no such layer: two copies came within bonding distance (32 starts). DFT didn't try that count. So the last row is where the search ended, and a real layer may saturate before or after it.", "whether_the_methods_agree_on_further_copies": {"margin_eV": 0.05, "on_each_member's_sign": {"agree": 8, "disagree": 2}, "on_each_pair's_order": {"agree": 39, "disagree": 1, "too_close_to_tell": 5}}, "doubts": ["Some of these results are doubtful; see the notes after them."], "notes_on_the_results": {"doubts": ["The layer of 1 has no spin in r²SCAN+rVV10, which would make the slab a stronger magnet. Its energy includes rev-vdW-DF2's change with spin less the clean slab's, of -0.03 eV.", "The layer of 1 had the program's warning on its electronic state: unconfirmed state.", "The layer of 2 has no spin in r²SCAN+rVV10, which would make the slab a stronger magnet. Its energy includes rev-vdW-DF2's change with spin less the clean slab's, of -0.01 eV.", "The layer of 2 had the program's warning on its electronic state: unconfirmed state.", "The layer of 3 has no spin in r²SCAN+rVV10, which would make the slab a stronger magnet. Its energy includes rev-vdW-DF2's change with spin less the clean slab's, of -0.01 eV.", "The layer of 5 has no spin in r²SCAN+rVV10, which would make the slab a stronger magnet. Its energy includes rev-vdW-DF2's change with spin less the clean slab's, of -0.01 eV.", "The layer of 5 had the program's warning on its electronic state: unconfirmed state.", "The layer of 6 has no spin in r²SCAN+rVV10, which would make the slab a stronger magnet. Its energy includes rev-vdW-DF2's change with spin less the clean slab's, of -0.01 eV.", "The layer of 8 has no spin in r²SCAN+rVV10, which would make the slab a stronger magnet. Its energy includes rev-vdW-DF2's change with spin less the clean slab's, of -0.01 eV.", "The layer of 8 had the program's warning on its electronic state: unconfirmed state.", "The layer of 9 has no spin in r²SCAN+rVV10, which would make the slab a stronger magnet. Its energy includes rev-vdW-DF2's change with spin less the clean slab's, of -0.02 eV.", "The layer of 10 has no spin in r²SCAN+rVV10, which would make the slab a stronger magnet. Its energy includes rev-vdW-DF2's change with spin less the clean slab's, of -0.02 eV.", "The layer of 10 had the program's warning on its electronic state: unconfirmed state.", "The layer of 11 has no spin in r²SCAN+rVV10, which would make the slab a stronger magnet. Its energy includes rev-vdW-DF2's change with spin less the clean slab's, of -0.02 eV.", "The layer of 13 has no spin in r²SCAN+rVV10, which would make the slab a stronger magnet. Its energy includes rev-vdW-DF2's change with spin less the clean slab's, of -0.01 eV."]}, "run_times": ["a search for a fragment's layers with the learned potential PET-MAD (105 atoms): 2,588 s on 16 vCPUs (AMD EPYC).", "anneals by molecular dynamics, and relaxations with a learned potential, and not DFT, 10 runs (91 to 103 atoms): 31 to 136 s each on one shared H100.", "relaxations with a learned potential, and not DFT, 10 runs (91 to 103 atoms): 1 to 2 s each on one shared H100.", "rev-vdW-DF2 relaxation of a slab in our DFT code, 33 runs (90 to 103 atoms): 360 to 1,699 s each on 16 vCPUs (AMD EPYC, Intel Xeon).", "rev-vdW-DF2 single point on a slab in our DFT code, with a search for lower electronic states, 21 runs (90 to 103 atoms): 38 to 9,352 s each on 16 vCPUs (AMD EPYC, Intel Xeon).", "r²SCAN+rVV10 single point on a slab in our DFT code, with a search for lower electronic states, 11 runs (90 to 103 atoms): 206 to 728 s each on 16 vCPUs (AMD EPYC, Intel Xeon).", "optB88-vdW single point on a slab in our DFT code, with a search for lower electronic states, 9 runs (90 to 100 atoms): 590 to 1,512 s each on 16 vCPUs (AMD EPYC, Intel Xeon).", "RPBE single point on a slab in our DFT code, with a search for lower electronic states, 9 runs (90 to 100 atoms): 822 to 3,081 s each on 16 vCPUs (AMD EPYC, Intel Xeon).", "rev-vdW-DF2 force constants of an adsorbate by finite differences in our DFT code, 10 runs (91 to 103 atoms): 259 to 1,532 s each on 16 vCPUs (AMD EPYC, Intel Xeon).", "rev-vdW-DF2 single point on a slab in our DFT code, with a search for lower electronic states, 2 runs (101 to 103 atoms): 793 to 888 s each on 32 vCPUs (AMD EPYC).", "optB88-vdW single point on a slab in our DFT code, with a search for lower electronic states, 2 runs (101 to 103 atoms): 416 to 568 s each on 32 vCPUs (AMD EPYC).", "RPBE single point on a slab in our DFT code, with a search for lower electronic states, 2 runs (101 to 103 atoms): 1,220 to 3,991 s each on 32 vCPUs (Intel Xeon)."]}